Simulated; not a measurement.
{"formula": "La2O2Te", "space_group": "I4/mmm", "property": "the gap and the moments in a hybrid functional", "method": {"name": "a hybrid functional, starting from the crystal as relaxed in r²SCAN", "program": "dft", "settings": {"hybrid": "r2SCANh"}, "run_in": "r²SCANh", "as_run": ["The DFT code calculated the crystal as relaxed in r²SCAN, with no atom moved, in r²SCANh, which has 10% exact exchange at every range, with the rest of exchange and correlation from r²SCAN."], "in_general": "Bands and any moments are made self-consistent in the hybrid from the ground state's magnetic order, with atoms held and without spin–orbit coupling. The less a crystal screens, the more exact exchange it needs. In our tests against 125 nonmagnetic solids' measured gaps, HSE06 was mostly nearer where PBE0 gave under 5 eV, which averaged 0.5 too wide. PBE0 was nearer above. Beyond 6.5 eV both fell short. The DFT code gives the levels and the moments, and our own scripts find the band edges among them.", "caveats": ["Spin–orbit coupling, which is left out, may narrow this gap. In our tests on 257 tellurides, pooled over methods from PBE and r²SCAN to hybrids and G₀W₀, it took 0.2 eV off the gap in the median, and up to 0.6."]}, "notes": ["The DFT code calculated the crystal as relaxed in r²SCAN, with no atom moved, in r²SCANh, which has 10% exact exchange at every range, with the rest of exchange and correlation from r²SCAN."], "values": {"band_gap_by_r²SCANh_in_eV": 2.97}, "structure": {"cell": {"a": 4.131, "c": 13.159}, "sites": [["La", "4e", 0, 0, 0.3409], ["O", "4d", 0, 0.5, 0.25], ["Te", "2a", 0, 0, 0]], "relaxed_in": "r²SCAN", "starting_structure": "a measured one from the Crystallography Open Database"}, "notes_on_the_results": {"notes": ["Band gap (r²SCANh): 2.97 eV, indirect, from a point near k = (0.3, 0, 0) to a point near k = (0.4, 0.4, 1). The least direct gap is 3.18 eV, at Γ. Spin–orbit coupling, which is left out, may narrow this gap. In our tests on 257 tellurides, pooled over methods from PBE and r²SCAN to hybrids and G₀W₀, it took 0.2 eV off the gap in the median, and up to 0.6. r²SCAN's own gap is 2.46 eV, from a point near k = (0.3, 0, 0) to the zone-boundary point k = (0, 0, 1), and its least direct gap is 2.58 eV. Here k is in the reciprocal axes of the conventional cell."]}, "run_times": {"this_calculation": ["r²SCANh single point with band energies (5 atoms, 147 k-points, bands at 6 k-points): 15 s on 16 vCPUs (Intel Xeon)."]}}